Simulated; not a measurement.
{"formula": "CaAg2SnSe4", "space_group": "I222", "property": "infrared spectrum", "method": {"name": "r²SCAN+rVV10, from the harmonic vibrations at Γ and the Born charges, with the response to a field in r²SCAN", "program": "dft", "known_error": "In our tests of r²SCAN on 200 measured infrared and Raman lines of 41 crystals, half of the frequencies were within 1.6% and nine in ten within 7%, soft ones worst, but no intensity was compared with a measurement."}, "notes": ["By symmetry, the optical modes are 4A, seen in Raman spectra alone; and 6B1 + 5B2 + 6B3, seen in both Raman and infrared spectra.", "Only a few kinds of bond are examined in naming a mode's motion, so it may also stretch others.", "The lines are at their harmonic, transverse frequencies. Stability away from Γ wasn't calculated. Intensities are areas, averaged over directions and for a mole of the formula as it's written. A relative one has the largest as 100, and is null where symmetry forbids the line. Brackets give the direction of the field that is absorbed. Only the main shares of the kinetic energy are given.", "The values leave out spin–orbit coupling.", "The remaining notes are on the crystal's structure and ground state.", "r²SCAN+rVV10 puts Cu's and Ag's filled d levels too high, so such a compound's gap is typically 0.6 to 1.1 eV too narrow, and can close."], "structure": {"cell": {"a": 7.154, "b": 7.429, "c": 7.817}, "sites": [["Ag", "4g", 0, 0.3013, 0], ["Ca", "2b", 0.5, 0, 0], ["Sn", "2c", 0, 0, 0.5], ["Se", "8k", 0.2029, 0.2037, 0.683]], "relaxed_in": "r²SCAN+rVV10", "starting_structure": "a calculated one from the Open Quantum Materials Database"}, "values": {"infrared_active_lines": 17, "strongest_line_cm-1": 178, "its_intensity_km_per_mol": 411, "total_intensity_km_per_mol": 1408, "highest_polar_longitudinal_frequency_cm-1": 253, "lines": [{"frequency_cm-1": 35, "symmetry": "B1 (∥ c)", "relative_intensity": 0, "raman_active": true, "kinetic_energy": "Ag 42%, Se 33%, Ca 21%"}, {"frequency_cm-1": 35, "symmetry": "B3 (∥ a)", "relative_intensity": 2, "raman_active": true, "kinetic_energy": "Ag 82%", "motion": "stretches Ag–Se"}, {"frequency_cm-1": 38, "symmetry": "B2 (∥ b)", "relative_intensity": 1, "raman_active": true, "kinetic_energy": "Ag 68%, Se 21%"}, {"frequency_cm-1": 52, "symmetry": "B1 (∥ c)", "relative_intensity": 18, "raman_active": true, "kinetic_energy": "Ca 29%, Se 29%, Sn 25%"}, {"frequency_cm-1": 56, "symmetry": "B3 (∥ a)", "relative_intensity": 4, "raman_active": true, "kinetic_energy": "Se 45%, Ca 41%"}, {"frequency_cm-1": 73, "symmetry": "B1 (∥ c)", "relative_intensity": 5, "raman_active": true, "kinetic_energy": "Ag 62%, Se 30%", "motion": "stretches Ag–Se"}, {"frequency_cm-1": 73, "symmetry": "A", "relative_intensity": null, "raman_active": true, "kinetic_energy": "Ag 99%"}, {"frequency_cm-1": 95, "symmetry": "B3 (∥ a)", "relative_intensity": 0, "raman_active": true, "kinetic_energy": "Se 40%, Sn 29%, Ag 29%"}, {"frequency_cm-1": 103, "symmetry": "A", "relative_intensity": null, "raman_active": true, "kinetic_energy": "Se 100%"}, {"frequency_cm-1": 112, "symmetry": "B2 (∥ b)", "relative_intensity": 5, "raman_active": true, "kinetic_energy": "Se 64%, Sn 31%"}, {"frequency_cm-1": 120, "symmetry": "B1 (∥ c)", "relative_intensity": 38, "raman_active": true, "kinetic_energy": "Se 54%, Ca 44%"}, {"frequency_cm-1": 120, "symmetry": "B3 (∥ a)", "relative_intensity": 36, "raman_active": true, "kinetic_energy": "Ca 49%, Se 48%"}, {"frequency_cm-1": 133, "symmetry": "A", "relative_intensity": null, "raman_active": true, "kinetic_energy": "Se 100%", "motion": "stretches Ag–Se"}, {"frequency_cm-1": 152, "symmetry": "B2 (∥ b)", "relative_intensity": 1, "raman_active": true, "kinetic_energy": "Se 99%", "motion": "stretches Ag–Se"}, {"frequency_cm-1": 178, "symmetry": "B2 (∥ b)", "relative_intensity": 100, "raman_active": true, "kinetic_energy": "Ca 83%, Se 16%"}, {"frequency_cm-1": 191, "symmetry": "A", "relative_intensity": null, "raman_active": true, "kinetic_energy": "Se 100%", "motion": "stretches Sn–Se"}, {"frequency_cm-1": 196, "symmetry": "B3 (∥ a)", "relative_intensity": 33, "raman_active": true, "kinetic_energy": "Ag 49%, Se 49%", "motion": "stretches Ag–Se"}, {"frequency_cm-1": 198, "symmetry": "B1 (∥ c)", "relative_intensity": 24, "raman_active": true, "kinetic_energy": "Ag 47%, Se 46%", "motion": "stretches Ag–Se"}, {"frequency_cm-1": 235, "symmetry": "B1 (∥ c)", "relative_intensity": 26, "raman_active": true, "kinetic_energy": "Se 61%, Sn 37%", "motion": "stretches Sn–Se"}, {"frequency_cm-1": 236, "symmetry": "B3 (∥ a)", "relative_intensity": 38, "raman_active": true, "kinetic_energy": "Se 61%, Sn 38%", "motion": "stretches Sn–Se"}, {"frequency_cm-1": 244, "symmetry": "B2 (∥ b)", "relative_intensity": 12, "raman_active": true, "kinetic_energy": "Se 54%, Sn 43%", "motion": "stretches Sn–Se"}]}, "ground_state": {"method": "r²SCAN+rVV10", "program": "dft", "energy_above_hull_meV_per_atom": 69, "magnetic_order": "none"}, "notes_on_the_results": {"notes": ["The Born charges, as means over directions and each element's atoms, are 1.09 for Ag, 2.66 for Ca, 2.95 for Sn and −1.95 for Se. A line's dipole needn't follow from the mean Born charges, since their principal values run from 0.49 to 1.50 for Ag and from −2.47 to −1.54 for Se."]}, "run_times": {"this_property": ["r²SCAN+rVV10 finite-difference Γ-point phonons with their ground state (8 atoms, 192 k-points): 1.7 min on 16 vCPUs (Intel Xeon).", "r²SCAN DFPT permittivity and Born charges with their ground state (8 atoms, 192 k-points, further k-points of its own for the field's response): 33 s on 16 vCPUs (Intel Xeon).", "Together these used 37 vCPU-minutes."]}}